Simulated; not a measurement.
{"material": "monolayer WS₂ on IrTe₂", "family": "contacts to monolayer semiconductors", "design": {"channel": "WS2", "contact": "IrTe2", "face": null}, "system": "monolayer WS₂ on IrTe₂", "channel": "WS₂", "contact": "IrTe₂", "contact_structure": "1T", "contact_face": "(0001)", "method": "One unstrained sheet on a slab of the contact, relaxed in r²SCAN+rVV10 by our DFT code, with 0.1 eV of Gaussian smearing, from a structure that the learned potential PET-MAD had chosen and relaxed. The Fermi level and the electrostatic potential are from r²SCAN+rVV10 single points in our DFT code. The work of separation is from r²SCAN+rVV10 single points on the whole and its two parts, in our DFT code. The free sheet's HSE06 band edges, from our DFT code, with corrections for spin–orbit coupling and the k-mesh from r²SCAN+rVV10 in VASP 6.6.1 (our patched build), are placed by the electrostatic potential at the sheet's innermost atoms. The values are the cells' weighted mean. The contact's top face has distorted and its underside hasn't, so the change in the vacuum level is counted from that top face, with the sheet removed and the contact's atoms left in place. That face's work function is from a single point on each bare slab, in r²SCAN+rVV10 in our DFT code, and wasn't checked against experiment.", "check_against_measurements": {"summary": "Against published spectra of 18 monolayers on clean conductors (such as those of Bruix et al.), hole barriers were 0.20 eV off (root mean square, and 0.64 at worst), and the change from one channel to another 0.13 eV off, while three monolayer transistors' electron barriers (Xing et al. and Liu et al.) were 0.16 to 0.63 eV under the calculated ones. The change from one contact to another is much less sure: in those spectra it was 0.23 eV off, no better than predicting no change (0.20), and in devices, mostly of thicker flakes that were calculated as one sheet, it was 0.34 eV off against 0.42, a gain that rests on one laboratory's series, with only 5 of 14 large calculated changes measured at half their size or more. One more measured contact gave no result, as its relaxation didn't settle. A later comparison, with one spectrum each of MoSSe, WSSe, PtTe₂, phosphorene, arsenene and PbI₂ (such as that of Sakano et al.), was worse: their hole barriers were 0.38 eV off (0.73 for phosphorene), and a change of channel 0.41 eV, against 0.73 for predicting none. Beyond those, only the dichalcogenides of Mo and W, PtSe₂, InSe and GaSe were compared. The other properties, the metallic compounds and most of the other contacts weren't.", "properties": {"electron barrier": {"bar": "missed, with an error of 0.23 eV in a change of contact in spectra, against 0.20 for predicting no change, though it met the bar in devices and, over all the spectra, for a change of channel", "least_change_taken_as_resolved": "0.45 eV"}, "hole barrier": {"bar": "missed, with an error of 0.23 eV in a change of contact in spectra, against 0.20 for predicting no change, though it met the bar in devices and, over all the spectra, for a change of channel", "least_change_taken_as_resolved": "0.45 eV"}}, "failed": {"a barrier's change between two contacts, against spectra": "an error in a change of 0.23 eV, against a bar of 0.40 and 0.20 for predicting no change, though it beat that against devices"}}, "limits": "This is an ideal, clean and static contact to an undoped sheet, unlike a metal that is evaporated straight onto one. The free sheet's edges are moved rigidly, which leaves out the contact's screening of the gap and the mixing of their states. Barriers read from transistors can be far lower. Only pure Fe, Co and Ni have spin, and no charge density wave is looked for, though a contact's free top layer can relax into one. The sheet can shift one thin slab's work function by up to about 0.3 eV.", "definitions": "The electron barrier is the sheet's conduction edge less the Fermi level, and the hole barrier the Fermi level less its valence edge. The spacing is between the two facing planes of atoms. The work of separation parts the two without letting either relax.", "free_sheet": {"structure": "2H", "lattice_A": [3.17, 3.17], "ionisation_energy_eV": 5.89, "electron_affinity_eV": 3.823}, "values": {"electron_barrier_eV": 0.998, "hole_barrier_eV": 1.069, "work_function_of_slab_underside_eV": 5.081, "work_function_of_bare_top_face_eV": 4.968, "vacuum_level_change_on_adding_sheet_eV": -0.13, "rigid_work_of_separation_J_per_m2": 0.328, "spacing_between_outer_planes_A": 3.361}, "cells": [{"contact_thickness": "2 layers", "contact_strains": [0.0117, 0.0117], "area_A2": 165.3, "weight": 0.742, "values": {"electron_barrier_eV": 0.986, "hole_barrier_eV": 1.08, "work_function_of_slab_underside_eV": 5.084, "work_function_of_bare_top_face_eV": 5.009, "vacuum_level_change_on_adding_sheet_eV": -0.18, "rigid_work_of_separation_J_per_m2": 0.339, "spacing_between_outer_planes_A": 3.312}, "largest_force_eV_per_A": 0.014, "structure_from_learned_potential": {"cell_A": [[-11.093, 8.235, 0.0], [-1.585, -13.725, 0.0], [0.0, 0.0, 28.44]], "symbols": ["W", "S", "S", "W", "S", "S", "W", "S", "S", "W", "S", "S", "W", "S", "S", "W", "S", "S", "W", "S", "S", "W", "S", "S", "W", "S", "S", "W", "S", "S", "W", "S", "S", "W", "S", "S", "W", "S", "S", "W", "S", "S", "W", "S", "S", "W", "S", "S", "W", "S", "S", "W", "S", "S", "W", "S", "S", "Te", "Te", "Te", "Te", "Te", "Te", "Te", "Te", "Te", "Te", "Te", "Te", "Ir", "Ir", "Ir", "Ir", "Ir", "Ir", "Ir", "Ir", "Ir", "Ir", "Ir", "Ir", "Te", "Te", "Te", "Te", "Te", "Te", "Te", "Te", "Te", "Te", "Te", "Te", "Te", "Te", "Te", "Te", "Te", "Te", "Te", "Te", "Te", "Te", "Te", "Te", "Ir", "Ir", "Ir", "Ir", "Ir", "Ir", "Ir", "Ir", "Ir", "Ir", "Ir", "Ir", "Te", "Te", "Te", "Te", "Te", "Te", "Te", "Te", "Te", "Te", "Te", "Te"], "positions_A": [[-16.392, -11.592, 19.839], [-16.392, -9.752, 21.384], [-16.387, -9.774, 18.258], [-17.975, -8.85, 19.81], [-17.979, -7.025, 21.379], [-17.958, -7.013, 18.254], [-19.555, -6.105, 19.813], [-19.57, -4.29, 21.401], [-19.534, -4.258, 18.279], [-11.634, -14.336, 19.8], [-11.638, -12.516, 21.376], [-11.628, -12.495, 18.25], [-13.22, -11.591, 19.818], [-13.222, -9.762, 21.38], [-13.217, -9.762, 18.254], [-14.805, -8.848, 19.818], [-14.799, -7.022, 21.385], [-14.805, -7.012, 18.259], [-16.386, -6.103, 19.833], [-16.383, -4.286, 21.421], [-16.385, -4.256, 18.3], [-17.97, -3.36, 19.87], [-17.982, -1.529, 21.44], [-17.963, -1.531, 18.322], [-19.56, -0.617, 19.861], [-19.571, 1.23, 21.4], [-19.552, 1.192, 18.278], [-10.047, -11.595, 19.83], [-10.064, -9.768, 21.402], [-10.032, -9.764, 18.278], [-11.635, -8.85, 19.823], [-11.634, -7.015, 21.38], [-11.637, -7.024, 18.254], [-13.22, -6.101, 19.82], [-13.201, -4.276, 21.392], [-13.239, -4.262, 18.268], [-14.803, -3.354, 19.86], [-14.789, -1.524, 21.428], [-14.823, -1.522, 18.309], [-16.391, -0.612, 19.882], [-16.392, 1.236, 21.419], [-16.393, 1.194, 18.298], [-17.978, 2.129, 19.837], [-17.983, 3.976, 21.373], [-17.968, 3.941, 18.247], [-10.053, -6.104, 19.814], [-10.046, -4.266, 21.363], [-10.059, -4.281, 18.235], [-11.636, -3.354, 19.808], [-11.62, -1.528, 21.376], [-11.653, -1.517, 18.25], [-13.221, -0.608, 19.84], [-13.212, 1.226, 21.395], [-13.233, 1.217, 18.271], [-8.467, -3.36, 19.792], [-8.469, -1.534, 21.36], [-8.456, -1.522, 18.234], [0.029, -0.016, 15.028], [-5.568, 4.128, 14.977], [-3.973, 0.43, 15.003], [-2.375, -3.197, 15.029], [-0.786, -6.877, 15.027], [-9.531, 4.576, 15.02], [-7.968, 0.898, 15.01], [-6.35, -2.728, 15.034], [-4.736, -6.365, 15.001], [-3.132, -10.088, 14.984], [-10.287, -2.3, 15.022], [-8.712, -5.909, 15.014], [-2.094, -0.918, 13.674], [-7.69, 3.193, 13.674], [-6.099, -0.457, 13.667], [-4.492, -4.076, 13.664], [-2.899, -7.776, 13.676], [-0.543, -4.586, 13.669], [-10.061, -0.023, 13.65], [-8.44, -3.64, 13.649], [-6.863, -7.293, 13.683], [-3.697, 2.735, 13.69], [-1.287, -11.466, 13.658], [-10.811, -6.868, 13.667], [-0.251, -2.297, 12.33], [-5.817, 1.838, 12.335], [-4.221, -1.796, 12.319], [-2.659, -5.485, 12.327], [-1.08, -9.169, 12.308], [-9.794, 2.275, 12.318], [-8.195, -1.36, 12.29], [-6.59, -5.02, 12.313], [-5.023, -8.694, 12.345], [-1.844, 1.372, 12.332], [-10.539, -4.594, 12.3], [-7.378, 5.479, 12.329], [0.0, 0.0, 9.692], [-5.547, 4.117, 9.692], [-3.962, 0.458, 9.692], [-2.377, -3.202, 9.692], [-0.792, -6.862, 9.692], [-9.509, 4.575, 9.692], [-7.924, 0.915, 9.692], [-6.339, -2.745, 9.692], [-4.754, -6.405, 9.692], [-3.17, -10.065, 9.692], [-10.301, -2.287, 9.692], [-8.716, -5.947, 9.692], [-2.113, -0.915, 8.37], [-7.66, 3.202, 8.37], [-6.075, -0.458, 8.37], [-4.49, -4.117, 8.37], [-2.905, -7.777, 8.37], [-0.528, -4.575, 8.37], [-10.037, 0.0, 8.37], [-8.452, -3.66, 8.37], [-6.867, -7.32, 8.37], [-3.698, 2.745, 8.37], [-1.321, -11.437, 8.37], [-10.829, -6.862, 8.37], [-0.264, -2.287, 7.0], [-5.811, 1.83, 7.0], [-4.226, -1.83, 7.0], [-2.641, -5.49, 7.0], [-1.056, -9.15, 7.0], [-9.773, 2.287, 7.0], [-8.188, -1.372, 7.0], [-6.603, -5.032, 7.0], [-5.018, -8.692, 7.0], [-1.849, 1.372, 7.0], [-10.565, -4.575, 7.0], [-7.396, 5.49, 7.0]]}, "structure_after_dft": {"cell_A": [[-11.093, 8.235, 0.0], [-1.585, -13.725, 0.0], [0.0, 0.0, 28.44]], "symbols": ["W", "S", "S", "W", "S", "S", "W", "S", "S", "W", "S", "S", "W", "S", "S", "W", "S", "S", "W", "S", "S", "W", "S", "S", "W", "S", "S", "W", "S", "S", "W", "S", "S", "W", "S", "S", "W", "S", "S", "W", "S", "S", "W", "S", "S", "W", "S", "S", "W", "S", "S", "W", "S", "S", "W", "S", "S", "Te", "Te", "Te", "Te", "Te", "Te", "Te", "Te", "Te", "Te", "Te", "Te", "Ir", "Ir", "Ir", "Ir", "Ir", "Ir", "Ir", "Ir", "Ir", "Ir", "Ir", "Ir", "Te", "Te", "Te", "Te", "Te", "Te", "Te", "Te", "Te", "Te", "Te", "Te", "Te", "Te", "Te", "Te", "Te", "Te", "Te", "Te", "Te", "Te", "Te", "Te", "Ir", "Ir", "Ir", "Ir", "Ir", "Ir", "Ir", "Ir", "Ir", "Ir", "Ir", "Ir", "Te", "Te", "Te", "Te", "Te", "Te", "Te", "Te", "Te", "Te", "Te", "Te"], "positions_A": [[-16.394, -11.59, 19.86], [-16.387, -9.745, 21.396], [-16.394, -9.776, 18.267], [-17.974, -8.846, 19.827], [-17.976, -7.024, 21.4], [-17.961, -7.005, 18.272], [-19.555, -6.102, 19.835], [-19.574, -4.293, 21.429], [-19.531, -4.253, 18.307], [-11.634, -14.337, 19.818], [-11.644, -12.516, 21.393], [-11.627, -12.499, 18.264], [-13.222, -11.592, 19.828], [-13.224, -9.762, 21.386], [-13.216, -9.764, 18.255], [-14.804, -8.846, 19.821], [-14.793, -7.026, 21.396], [-14.807, -7.003, 18.266], [-16.384, -6.099, 19.853], [-16.378, -4.291, 21.452], [-16.388, -4.246, 18.331], [-17.969, -3.358, 19.906], [-17.984, -1.53, 21.479], [-17.96, -1.53, 18.362], [-19.558, -0.618, 19.892], [-19.573, 1.232, 21.429], [-19.546, 1.19, 18.306], [-10.047, -11.596, 19.852], [-10.072, -9.771, 21.423], [-10.023, -9.765, 18.298], [-11.633, -8.851, 19.832], [-11.635, -7.02, 21.393], [-11.631, -7.022, 18.264], [-13.216, -6.1, 19.832], [-13.195, -4.282, 21.414], [-13.24, -4.255, 18.289], [-14.801, -3.352, 19.891], [-14.784, -1.525, 21.463], [-14.828, -1.521, 18.344], [-16.391, -0.612, 19.921], [-16.39, 1.243, 21.45], [-16.397, 1.19, 18.33], [-17.977, 2.13, 19.866], [-17.98, 3.981, 21.396], [-17.969, 3.94, 18.269], [-10.049, -6.105, 19.834], [-10.044, -4.268, 21.385], [-10.055, -4.28, 18.256], [-11.633, -3.355, 19.83], [-11.617, -1.529, 21.4], [-11.657, -1.518, 18.273], [-13.222, -0.608, 19.867], [-13.21, 1.231, 21.415], [-13.24, 1.21, 18.289], [-8.465, -3.358, 19.813], [-8.47, -1.533, 21.381], [-8.457, -1.52, 18.252], [0.007, -0.016, 14.984], [-5.558, 4.123, 14.948], [-3.97, 0.437, 14.967], [-2.373, -3.203, 14.993], [-0.787, -6.863, 14.984], [-9.526, 4.581, 14.984], [-7.95, 0.909, 14.978], [-6.343, -2.738, 14.987], [-4.738, -6.385, 14.969], [-3.152, -10.08, 14.959], [-10.295, -2.296, 14.993], [-8.715, -5.929, 14.978], [-2.108, -0.925, 13.68], [-7.682, 3.201, 13.683], [-6.093, -0.455, 13.679], [-4.486, -4.097, 13.679], [-2.898, -7.78, 13.682], [-0.536, -4.576, 13.678], [-10.051, -0.014, 13.676], [-8.448, -3.65, 13.676], [-6.86, -7.302, 13.685], [-3.698, 2.736, 13.686], [-1.303, -11.457, 13.68], [-10.821, -6.864, 13.679], [-0.258, -2.29, 12.303], [-5.82, 1.834, 12.312], [-4.231, -1.817, 12.303], [-2.647, -5.49, 12.306], [-1.063, -9.164, 12.3], [-9.784, 2.279, 12.304], [-8.196, -1.37, 12.292], [-6.597, -5.021, 12.303], [-5.018, -8.694, 12.315], [-1.844, 1.367, 12.311], [-10.553, -4.581, 12.296], [-7.388, 5.489, 12.31], [0.0, 0.0, 9.68], [-5.547, 4.117, 9.68], [-3.962, 0.458, 9.68], [-2.377, -3.202, 9.68], [-0.792, -6.862, 9.68], [-9.509, 4.575, 9.68], [-7.924, 0.915, 9.68], [-6.339, -2.745, 9.68], [-4.754, -6.405, 9.68], [-3.17, -10.065, 9.68], [-10.301, -2.287, 9.68], [-8.716, -5.947, 9.68], [-2.113, -0.915, 8.331], [-7.66, 3.202, 8.331], [-6.075, -0.458, 8.331], [-4.49, -4.117, 8.331], [-2.905, -7.777, 8.331], [-0.528, -4.575, 8.331], [-10.037, 0.0, 8.331], [-8.452, -3.66, 8.331], [-6.867, -7.32, 8.331], [-3.698, 2.745, 8.331], [-1.321, -11.437, 8.331], [-10.829, -6.862, 8.331], [-0.264, -2.287, 6.989], [-5.811, 1.83, 6.989], [-4.226, -1.83, 6.989], [-2.641, -5.49, 6.989], [-1.056, -9.15, 6.989], [-9.773, 2.287, 6.989], [-8.188, -1.372, 6.989], [-6.603, -5.032, 6.989], [-5.018, -8.692, 6.989], [-1.849, 1.372, 6.989], [-10.565, -4.575, 6.989], [-7.396, 5.49, 6.989]]}}, {"contact_thickness": "2 layers", "contact_strains": [-0.0337, -0.0337], "area_A2": 113.1, "weight": 0.258, "values": {"electron_barrier_eV": 1.031, "hole_barrier_eV": 1.035, "work_function_of_slab_underside_eV": 5.072, "work_function_of_bare_top_face_eV": 4.852, "vacuum_level_change_on_adding_sheet_eV": 0.014, "rigid_work_of_separation_J_per_m2": 0.295, "spacing_between_outer_planes_A": 3.499}, "largest_force_eV_per_A": 0.012, "structure_from_learned_potential": {"cell_A": [[-3.17, 10.98, 0.0], [-7.924, -8.235, 0.0], [0.0, 0.0, 29.258]], "symbols": ["W", "S", "S", "W", "S", "S", "W", "S", "S", "W", "S", "S", "W", "S", "S", "W", "S", "S", "W", "S", "S", "W", "S", "S", "W", "S", "S", "W", "S", "S", "W", "S", "S", "W", "S", "S", "W", "S", "S", "Te", "Te", "Te", "Te", "Te", "Te", "Te", "Te", "Te", "Ir", "Ir", "Ir", "Ir", "Ir", "Ir", "Ir", "Ir", "Ir", "Te", "Te", "Te", "Te", "Te", "Te", "Te", "Te", "Te", "Te", "Te", "Te", "Te", "Te", "Te", "Te", "Te", "Te", "Ir", "Ir", "Ir", "Ir", "Ir", "Ir", "Ir", "Ir", "Ir", "Te", "Te", "Te", "Te", "Te", "Te", "Te", "Te", "Te"], "positions_A": [[-9.161, 3.95, 20.695], [-9.162, 5.782, 22.251], [-9.168, 5.776, 19.129], [-10.75, 6.691, 20.687], [-10.746, 8.525, 22.24], [-10.752, 8.514, 19.114], [-12.332, 9.434, 20.679], [-12.324, 11.264, 22.245], [-12.328, 11.271, 19.123], [-7.578, 6.691, 20.682], [-7.58, 8.522, 22.24], [-7.575, 8.517, 19.118], [-9.164, 9.434, 20.673], [-9.16, 11.264, 22.237], [-9.159, 11.266, 19.111], [-10.744, 12.184, 20.679], [-10.741, 14.011, 22.248], [-10.747, 14.023, 19.128], [-5.988, 9.43, 20.684], [-5.996, 11.261, 22.247], [-5.979, 11.257, 19.126], [-7.576, 12.177, 20.677], [-7.578, 14.007, 22.244], [-7.576, 14.008, 19.121], [-9.16, 14.929, 20.682], [-9.161, 16.757, 22.245], [-9.162, 16.761, 19.118], [-2.817, 9.436, 20.691], [-2.82, 11.265, 22.258], [-2.816, 11.269, 19.138], [-4.406, 12.176, 20.696], [-4.409, 14.012, 22.253], [-4.41, 14.0, 19.134], [-5.994, 14.922, 20.686], [-5.99, 16.756, 22.245], [-5.991, 16.747, 19.121], [-7.575, 17.668, 20.683], [-7.575, 19.497, 22.248], [-7.56, 19.499, 19.128], [-2.142, 7.192, 15.685], [-4.746, 4.71, 15.688], [-1.026, 3.557, 15.584], [-7.525, 1.652, 15.868], [-3.884, 1.215, 15.823], [0.028, -0.136, 15.541], [-6.18, -1.808, 15.669], [-5.802, 8.482, 15.837], [-8.244, 5.564, 15.587], [-2.609, 5.101, 14.12], [-5.633, 2.587, 14.33], [-1.782, 1.328, 14.226], [-7.923, -0.427, 14.252], [-4.038, -0.873, 14.284], [-3.806, 8.62, 14.144], [-6.799, -3.941, 14.208], [-6.092, 6.457, 14.206], [-8.764, 3.314, 14.258], [-8.411, -2.518, 12.68], [-3.356, 2.942, 12.856], [-7.409, -6.175, 12.927], [-5.866, 0.408, 12.814], [-2.036, -0.708, 12.605], [-9.485, 1.153, 12.838], [-4.676, -3.096, 12.848], [-4.07, 6.599, 12.537], [-6.839, 4.284, 12.743], [-2.113, 7.32, 9.949], [-4.754, 4.575, 9.949], [-1.056, 3.66, 9.949], [-7.396, 1.83, 9.949], [-3.698, 0.915, 9.949], [0.0, 0.0, 9.949], [-6.339, -1.83, 9.949], [-5.811, 8.235, 9.949], [-8.452, 5.49, 9.949], [-2.641, 5.185, 8.515], [-5.283, 2.44, 8.515], [-1.585, 1.525, 8.515], [-7.924, -0.305, 8.515], [-4.226, -1.22, 8.515], [-3.698, 8.845, 8.515], [-6.867, -3.965, 8.515], [-6.339, 6.1, 8.515], [-8.98, 3.355, 8.515], [-8.452, -2.44, 7.0], [-3.17, 3.05, 7.0], [-7.396, -6.1, 7.0], [-5.811, 0.305, 7.0], [-2.113, -0.61, 7.0], [-9.509, 1.22, 7.0], [-4.754, -3.355, 7.0], [-4.226, 6.71, 7.0], [-6.867, 3.965, 7.0]]}, "structure_after_dft": {"cell_A": [[-3.17, 10.98, 0.0], [-7.924, -8.235, 0.0], [0.0, 0.0, 29.258]], "symbols": ["W", "S", "S", "W", "S", "S", "W", "S", "S", "W", "S", "S", "W", "S", "S", "W", "S", "S", "W", "S", "S", "W", "S", "S", "W", "S", "S", "W", "S", "S", "W", "S", "S", "W", "S", "S", "W", "S", "S", "Te", "Te", "Te", "Te", "Te", "Te", "Te", "Te", "Te", "Ir", "Ir", "Ir", "Ir", "Ir", "Ir", "Ir", "Ir", "Ir", "Te", "Te", "Te", "Te", "Te", "Te", "Te", "Te", "Te", "Te", "Te", "Te", "Te", "Te", "Te", "Te", "Te", "Te", "Ir", "Ir", "Ir", "Ir", "Ir", "Ir", "Ir", "Ir", "Ir", "Te", "Te", "Te", "Te", "Te", "Te", "Te", "Te", "Te"], "positions_A": [[-9.154, 3.965, 20.733], [-9.155, 5.798, 22.29], [-9.169, 5.79, 19.165], [-10.746, 6.705, 20.727], [-10.742, 8.543, 22.275], [-10.749, 8.526, 19.146], [-12.327, 9.45, 20.709], [-12.316, 11.278, 22.275], [-12.324, 11.286, 19.147], [-7.574, 6.706, 20.715], [-7.575, 8.536, 22.273], [-7.572, 8.531, 19.147], [-9.159, 9.449, 20.705], [-9.155, 11.277, 22.268], [-9.153, 11.28, 19.137], [-10.737, 12.198, 20.708], [-10.731, 14.023, 22.281], [-10.745, 14.04, 19.158], [-5.983, 9.443, 20.715], [-5.993, 11.27, 22.283], [-5.97, 11.272, 19.159], [-7.568, 12.19, 20.71], [-7.574, 14.019, 22.276], [-7.569, 14.021, 19.15], [-9.154, 14.942, 20.713], [-9.154, 16.772, 22.274], [-9.161, 16.773, 19.145], [-2.81, 9.451, 20.723], [-2.812, 11.275, 22.297], [-2.811, 11.288, 19.175], [-4.399, 12.19, 20.736], [-4.407, 14.026, 22.294], [-4.403, 14.012, 19.173], [-5.988, 14.935, 20.72], [-5.986, 16.771, 22.275], [-5.986, 16.759, 19.146], [-7.569, 17.682, 20.709], [-7.568, 19.508, 22.278], [-7.556, 19.517, 19.154], [-2.128, 7.2, 15.638], [-4.729, 4.698, 15.66], [-1.022, 3.563, 15.56], [-7.475, 1.714, 15.777], [-3.847, 1.162, 15.756], [0.025, -0.144, 15.536], [-6.222, -1.817, 15.609], [-5.822, 8.44, 15.776], [-8.262, 5.533, 15.578], [-2.605, 5.098, 14.091], [-5.52, 2.567, 14.252], [-1.734, 1.346, 14.175], [-7.918, -0.357, 14.222], [-4.081, -0.933, 14.233], [-3.804, 8.645, 14.121], [-6.794, -3.981, 14.174], [-6.141, 6.402, 14.171], [-8.824, 3.329, 14.194], [-8.4, -2.497, 12.72], [-3.294, 2.95, 12.799], [-7.42, -6.17, 12.859], [-5.862, 0.408, 12.776], [-2.045, -0.711, 12.605], [-9.51, 1.161, 12.808], [-4.693, -3.138, 12.81], [-4.081, 6.591, 12.556], [-6.837, 4.246, 12.736], [-2.113, 7.32, 9.927], [-4.754, 4.575, 9.927], [-1.056, 3.66, 9.927], [-7.396, 1.83, 9.927], [-3.698, 0.915, 9.927], [0.0, 0.0, 9.927], [-6.339, -1.83, 9.927], [-5.811, 8.235, 9.927], [-8.452, 5.49, 9.927], [-2.641, 5.185, 8.511], [-5.283, 2.44, 8.511], [-1.585, 1.525, 8.511], [-7.924, -0.305, 8.511], [-4.226, -1.22, 8.511], [-3.698, 8.845, 8.511], [-6.867, -3.965, 8.511], [-6.339, 6.1, 8.511], [-8.98, 3.355, 8.511], [-8.452, -2.44, 7.004], [-3.17, 3.05, 7.004], [-7.396, -6.1, 7.004], [-5.811, 0.305, 7.004], [-2.113, -0.61, 7.004], [-9.509, 1.22, 7.004], [-4.754, -3.355, 7.004], [-4.226, 6.71, 7.004], [-6.867, 3.965, 7.004]]}}], "notes_on_the_results": {"notes": ["in the first cell, the learned potential slid the contact's top layer out of its crystal's stacking, so a second start was made with that slide forbidden; once DFT had relaxed both freely, the second was 13.7 meV/Å² lower in energy, so the second is given", "in the second cell, the contact's top layer has distorted, by up to 0.34 Å, as in a charge density wave that fits this cell or by the sheet's pull, while the slab's bottom was held flat, so the barriers include any change that this makes in the contact"]}, "run_times": ["starting structure from the learned potential PET-MAD, 3 runs (93 to 129 atoms): 55 to 112 s each on 16 vCPUs (AMD EPYC, Intel Xeon).", "r²SCAN+rVV10 relaxation in our DFT code, 2 runs (129 atoms): 482 to 2,936 s each on 60 vCPUs (AMD EPYC, Intel Xeon).", "r²SCAN+rVV10 relaxation in our DFT code (93 atoms): 1,192 s on 16 vCPUs (AMD EPYC).", "r²SCAN+rVV10 single point in our DFT code, 2 runs (93 to 129 atoms): 232 to 770 s each on 60 vCPUs (AMD EPYC, Intel Xeon).", "r²SCAN+rVV10 single points on the whole and its two parts in our DFT code (93 atoms): 310 s on 16 vCPUs (AMD EPYC).", "r²SCAN+rVV10 single points on the whole and its two parts in our DFT code (129 atoms): 902 s on 60 vCPUs (Intel Xeon).", "single point in r²SCAN+rVV10, in our DFT code, 2 runs (54 to 72 atoms): 141 to 296 s each on 16 vCPUs (AMD EPYC, Intel Xeon)."]}